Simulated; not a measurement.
{"material": "amorphous Sn₆₅Hf₂₈Zn₇ oxide", "family": "amorphous oxide semiconductors", "design": {"base": "Sn", "second": "Zn", "second_percent": 7, "third": "Hf", "third_percent": 28, "fourth": null, "fourth_percent": 0}, "nominal_atomic_percent": {"Hf": 9.56, "O": 65.87, "Sn": 22.18, "Zn": 2.39}, "method": "One cell of this glass, which learned potentials quenched from the melt and DFT then relaxed. One cell's values scatter about the glass's. Springs kept the hot anions from pairing. So fast a quench leaves more disorder than a real glass has, and the composition may really crystallise or unmix. VASP then calculated the cells in r²SCAN+rVV10 at one k-point, without spin. A cell counts as relaxed if no force is over 0.15 eV/Å. A learned potential proposes how the ions follow a strain or a field, and directions in which it slides are pinned. That can leave one cell's modulus a fifth too high. The moduli are Voigt's averages, an upper bound. Neighbours are counted within 1.32 times the cation's usual distance to its three nearest anions, and their means are over the cations. The mean bond length averages each kind of bond's median. The formation energy is from the elements' crystals and molecules, whose runs had their own cutoff and k-meshes, with no correction. The electrons' responses are plain r²SCAN's. ε∞ is from our DFT code, by perturbation theory on a 3×3×3 mesh, with the cells as VASP had relaxed them. The ions' part of κ is VASP's, with Born charges from a finite field at one k-point. The spectrum is VASP's, of independent electrons on a 3×3×3 mesh, with the empty bands raised by HSE06's shift. Tauc's line is fitted where α is 30,000 to 200,000 per cm, and no gap is given where it ends well below the cells' lowest transitions. The index is at 633 nm, from our DFT code's ε∞, with that spectrum's dispersion.", "check_against_measurements": {"summary": "Against measurements on dense films and bulk glasses of oxides and oxynitrides, this method's mean error, and its root-mean-square error in a change, were: density 1% low and 5% (45 cases); Young's modulus 18% low and 21% (29 cases); index 1% high and 3% (34 cases); dielectric constant κ 3% low and 37% (76 cases); Tauc gap 13% low and 23% (31 cases, and 1 with no value). Over amorphous materials of all sorts, they were 1% high and 2% for 50 bond lengths, and 1% high and 13% for 53 coordination numbers. No formation energy or thermal conductivity was compared. Those cases had ε∞ from VASP's finite field at one k-point, so the index and κ with our DFT code's ε∞ haven't been compared with measurements.", "properties": {"density": {"bar": "met", "least_change_taken_as_resolved": "12%"}, "Young's modulus": {"bar": "missed, with an error in a change of 21% (23% among films), against a bar of 11% and 64% for predicting no change", "least_change_taken_as_resolved": "26%"}, "refractive index": {"bar": "missed, with an error in a change of 4.1% among films, against a bar of 3.5% and 19% for predicting no change", "least_change_taken_as_resolved": "7%"}, "dielectric constant κ": {"bar": "missed, with an error in a change of 37% (45% among films), against a bar of 15% and 90% for predicting no change", "least_change_taken_as_resolved": "57%"}, "mean bond length": {"bar": "missed, with an error in a change of 2.7% among films, against a bar of 2% and 22% for predicting no change", "least_change_taken_as_resolved": "4%"}, "mean coordination number": {"bar": "missed, with an error in a change of 13% (15% among films), against a bar of 10% and 69% for predicting no change", "least_change_taken_as_resolved": "17%"}}}, "atoms_in_the_cell": {"Hf": 9, "O": 65, "Sn": 22, "Zn": 3}, "density_g_per_cm3": 7.343, "youngs_modulus_gpa": 123.267, "mean_coordination": 6.0, "mean_bond_length_angstrom": 2.071, "formation_energy_ev_per_atom": -2.248, "static_dielectric_constant": 17.887, "refractive_index": 2.124, "bulk_modulus_gpa": 111.904, "shear_modulus_gpa": 46.82, "electronic_dielectric_constant": 4.335, "hse06_gap_between_levels_at_gamma_ev": 2.824, "failures": [], "structure_from_the_learned_potential": {"cubic_cell_side_angstrom": 10.733, "positions_angstrom": {"Hf": [[0.726, 7.337, 8.246], [8.611, 8.516, 3.085], [8.013, 5.158, 2.804], [10.35, 0.106, 4.669], [0.094, 5.727, 0.926], [6.938, 5.605, 10.2], [6.921, 4.966, 6.946], [8.033, 8.514, 6.59], [6.463, 1.59, 10.125]], "O": [[4.211, 10.484, 5.429], [10.137, 7.485, 1.786], [2.551, 3.218, 8.146], [0.481, 1.258, 9.287], [5.179, 1.633, 0.974], [4.081, 8.547, 0.269], [9.185, 9.212, 5.105], [1.9, 9.698, 1.295], [6.173, 4.979, 4.762], [10.415, 6.354, 9.686], [0.522, 1.938, 0.989], [7.623, 10.688, 3.399], [0.688, 4.215, 10.142], [5.194, 1.753, 8.519], [5.253, 5.737, 0.785], [3.217, 1.208, 2.593], [1.881, 6.712, 1.525], [9.834, 7.44, 6.901], [5.067, 3.958, 6.757], [1.0, 1.68, 4.241], [8.291, 5.774, 0.857], [2.757, 6.599, 8.642], [4.041, 4.031, 3.018], [9.751, 10.268, 0.107], [7.501, 8.786, 1.315], [1.613, 7.594, 6.414], [1.163, 9.032, 8.973], [8.137, 0.781, 9.175], [4.217, 7.442, 5.856], [6.805, 6.882, 2.82], [8.916, 5.04, 6.205], [6.831, 6.921, 6.434], [0.738, 5.342, 7.166], [5.885, 1.812, 4.213], [3.497, 3.649, 10.519], [8.887, 3.325, 9.808], [2.932, 4.868, 5.249], [6.723, 3.665, 2.13], [6.775, 8.608, 4.584], [8.224, 3.485, 4.066], [2.422, 9.245, 3.912], [6.319, 7.577, 10.022], [1.432, 10.529, 5.843], [6.705, 10.342, 6.573], [2.811, 0.726, 10.361], [10.369, 9.63, 3.022], [9.604, 1.549, 3.194], [6.071, 3.664, 10.109], [3.175, 2.306, 5.498], [0.226, 4.037, 4.8], [8.97, 6.642, 4.035], [10.605, 2.97, 7.281], [7.902, 1.489, 0.93], [9.8, 4.39, 2.142], [8.085, 5.41, 8.562], [8.338, 8.837, 8.479], [7.583, 2.999, 6.957], [5.329, 5.623, 8.564], [1.559, 4.31, 2.091], [5.989, 10.34, 9.984], [3.981, 9.131, 7.908], [5.07, 9.636, 2.528], [4.213, 6.925, 3.133], [9.153, 1.11, 5.877], [1.085, 6.688, 3.993]], "Sn": [[2.686, 0.636, 4.355], [4.917, 3.713, 1.241], [1.027, 10.323, 10.367], [1.641, 3.494, 6.309], [4.401, 7.603, 9.194], [1.827, 2.583, 10.122], [2.891, 8.991, 5.997], [1.152, 8.331, 2.584], [7.614, 1.909, 2.89], [9.566, 1.608, 10.497], [5.479, 7.767, 1.519], [4.749, 3.438, 4.838], [4.462, 3.675, 8.652], [5.988, 10.451, 4.493], [10.004, 4.511, 8.642], [10.436, 6.186, 5.414], [2.652, 5.606, 3.179], [9.227, 3.111, 5.744], [3.876, 10.657, 1.215], [7.855, 9.49, 10.217], [5.662, 6.931, 4.612], [0.31, 2.912, 2.797]], "Zn": [[7.779, 1.087, 7.29], [5.188, 10.604, 7.973], [3.04, 6.149, 6.73]]}}, "structure_relaxed_by_dft": {"cubic_cell_side_angstrom": 10.724, "positions_angstrom": {"Hf": [[0.706, 7.285, 8.242], [8.566, 8.515, 3.088], [7.993, 5.174, 2.804], [10.387, 0.073, 4.683], [0.058, 5.704, 0.934], [6.912, 5.794, 10.146], [6.9, 4.911, 6.893], [8.042, 8.496, 6.623], [6.667, 1.863, 10.116]], "O": [[4.213, 10.5, 5.4], [10.11, 7.445, 1.798], [2.554, 3.171, 8.136], [0.505, 1.181, 9.286], [5.289, 1.815, 0.897], [4.122, 8.537, 0.228], [9.187, 9.184, 5.128], [1.95, 9.677, 1.316], [6.098, 4.985, 4.782], [10.387, 6.25, 9.655], [0.539, 1.883, 0.998], [7.604, 10.68, 3.416], [0.573, 4.083, 10.153], [5.269, 1.845, 8.59], [5.235, 5.873, 0.741], [3.444, 1.181, 2.47], [1.863, 6.698, 1.523], [9.791, 7.375, 6.934], [5.072, 3.876, 6.748], [1.057, 1.42, 3.886], [8.281, 5.769, 0.821], [2.737, 6.581, 8.609], [4.027, 4.07, 2.97], [9.771, 10.166, 0.116], [7.439, 8.706, 1.292], [1.555, 7.699, 6.417], [1.19, 8.95, 9.009], [8.094, 0.665, 9.208], [4.197, 7.506, 5.926], [6.76, 6.865, 2.864], [8.942, 4.993, 6.199], [6.854, 6.887, 6.446], [0.857, 5.348, 7.018], [5.879, 1.828, 4.247], [3.46, 3.705, 10.502], [8.738, 3.092, 9.789], [2.961, 4.865, 5.204], [6.71, 3.707, 2.125], [6.768, 8.603, 4.619], [8.144, 3.538, 4.104], [2.397, 9.201, 3.935], [6.344, 7.707, 9.728], [1.458, 10.599, 5.832], [6.691, 10.322, 6.638], [2.872, 0.715, 10.297], [10.316, 9.607, 3.014], [9.537, 1.615, 3.34], [6.075, 3.845, 10.1], [3.082, 2.295, 5.367], [0.269, 3.821, 4.774], [8.941, 6.641, 4.044], [10.576, 3.006, 7.333], [7.953, 1.448, 1.008], [9.762, 4.363, 2.147], [8.046, 5.306, 8.565], [8.423, 8.85, 8.498], [7.602, 2.957, 6.961], [5.301, 5.65, 8.501], [1.515, 4.309, 2.072], [5.91, 10.527, 10.192], [3.953, 9.228, 7.945], [5.081, 9.638, 2.523], [4.17, 6.928, 3.192], [9.237, 1.072, 5.958], [1.055, 6.649, 3.998]], "Sn": [[2.768, 0.555, 4.164], [4.916, 3.813, 1.209], [1.091, 10.259, 10.392], [1.646, 3.491, 6.322], [4.365, 7.618, 9.133], [1.841, 2.536, 10.1], [2.865, 9.083, 6.067], [1.136, 8.34, 2.567], [7.573, 1.938, 2.923], [9.607, 1.463, 10.542], [5.369, 7.783, 1.645], [4.679, 3.442, 4.812], [4.443, 3.725, 8.648], [6.03, 10.471, 4.597], [9.879, 4.392, 8.701], [10.406, 6.197, 5.417], [2.614, 5.595, 3.173], [9.23, 3.058, 5.712], [4.182, 0.003, 1.017], [7.748, 9.485, 10.202], [5.628, 6.945, 4.681], [0.297, 2.878, 2.777]], "Zn": [[7.829, 1.041, 7.317], [5.135, 10.705, 8.131], [2.933, 6.196, 6.646]]}}, "run_times": ["r²SCAN response to a field in our DFT code, 4 runs (99 to 100 atoms): 32 to 38 s each on one H100."]}